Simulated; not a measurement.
{"formula": "La3NiAl2O9", "space_group": "P-3m1", "property": "Bader charges", "method": {"name": "r²SCAN+U (U = 2.4 eV on Ni), with Bader's analysis of the density", "program": "our DFT code", "known_error": "In our tests on over 100 crystals, our DFT code's and VASP's mean charges of an element differed by 0.01 e in the median, and by about 0.3 e at most, in perchlorates, where our DFT code's match a calculation with all the electrons."}, "notes": ["Sites are numbered by element in the order of the structure's list, and are given only where an element's atoms differ by 0.05 e or more.", "A Bader charge is not an oxidation state: in a salt it's usually smaller, and in an alloy it also counts how the atoms share the space.", "Our own script averages the atoms' charges, and gives any maximum of the density on a bond between two like atoms of a non-metal or metalloid to those atoms.", "Electrons between the atoms, as in an electride, count as an atom's unless the density has a maximum there.", "The remaining notes are on the crystal's structure and ground state.", "r²SCAN+U can choose the wrong magnetic order, or give one to a crystal that really has none."], "caution": "The crystal's structure or ground state is in some doubt; see the notes after the results.", "values": {"mean_charges_e": {"La": 2.16, "Ni": 1.45, "Al": 2.59, "O": -1.46}, "charges_of_unlike_sites_e": {"O1": -1.59, "O2": -1.39}, "mean_basin_volumes_Å3": {"La": 16.8, "Ni": 7.0, "Al": 3.0, "O": 11.3}}, "structure": {"cell": {"a": 5.375, "c": 6.609}, "sites": [["La", "1a", 0, 0, 0], ["La", "2d", "1/3", "2/3", 0.3409], ["Ni", "1b", 0, 0, 0.5], ["Al", "2d", "1/3", "2/3", 0.8415], ["O", "3e", 0.5, 0, 0], ["O", "6i", 0.1702, 0.8298, 0.6694]], "relaxed_in": "r²SCAN+U (U = 2.4 eV on Ni)", "starting_structure": "a calculated one from the Alexandria database"}, "ground_state": {"method": "r²SCAN+U", "program": "our DFT code", "energy_above_hull_meV_per_atom": 43, "magnetic_order": "ferromagnetic", "kind_of_order_is_decided_in_this_method": false}, "notes_on_the_results": {"notes": ["The remaining notes are on the crystal's structure and ground state.", "The magnetic order is undecided, since the lowest states are too close to rank with confidence.", "The Ni ions lie on a symmetry axis and, by a rough count from the net moment, may have their d level partly filled, and no run started from a Jahn–Teller distortion that alternates from ion to ion. So r²SCAN+U could have missed a gap that needs such a distortion, or an order of the orbitals or charges.", "The ground state's Fermi level lies about 0.3 eV below a gap of about 2.4 eV, with 1 hole between them for every 15 atoms.", "The crystal comes out as a metal with its U, which suits insulators: a U favours moments, and an order of charges or orbitals that would open a gap can be missed."]}, "run_times": {"this_property": ["Our DFT code, r²SCAN+U single point with Bader charges (15 atoms, 486 k-points, spin-polarised): 23 s on 16 vCPUs (AMD EPYC)."]}}